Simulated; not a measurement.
{"formula": "WN", "space_group": "Pnma", "property": "relaxed structure and formation energy", "method": {"name": "r²SCAN", "program": "our DFT code", "known_error": "On compounds other than oxides and halides in our tests, it missed measured formation enthalpies by 0.06 eV per atom and volumes by 1.6% on average. Its competing phases and elements may have used any of our builds. Put on one zero, their energies agreed within 0.13 meV per atom in nine of ten, but about one magnetic run in fifty ended in another state."}, "notes": ["A learned potential took the relaxation's first steps, and DFT finished it. No distortion of lower symmetry was looked for, except any that an order of spins or orbitals brings, so the crystal may be unstable against one.", "The values with spin–orbit coupling rest on a further run, with no atom moved. All the others leave it out. In our tests on six compounds, our DFT code and VASP differed by 0.01 eV per atom on average in the coupling's effect on the formation energy.", "The hull is built from a list of measured and predicted phases of these elements, in the same method. Most of those were relaxed by a learned potential and then loosely by DFT, which in a few left the potential's cell as it was.", "In our tests the cohesive energies of 22 transition metals missed by 0.4 eV per atom on average, and a compound carries its elements' errors in proportion.", "The states at the Fermi level are averaged over about 0.1 eV.", "The formation energy is relative to bcc W and N₂ molecules."], "caution": "Some of these results are doubtful; see the notes after them.", "structure": {"cell": {"a": 5.71, "b": 2.851, "c": 4.993}, "sites": [["W", "4c", -0.0026, 0.25, 0.2249], ["N", "4c", 0.2693, 0.25, 0.9176]], "relaxed_in": "r²SCAN", "before_relaxation": {"source": "a calculated one from the Open Quantum Materials Database", "space_group": "Pnma", "cell": {"a": 5.773, "b": 2.856, "c": 4.975}, "sites": [["W", "4c", 0.0001, 0.25, 0.234], ["N", "4c", 0.2634, 0.25, 0.917]]}}, "values": {"formation_energy_eV_per_atom": -0.267, "energy_above_hull_meV_per_atom": 215, "cohesive_energy_eV_per_atom": 6.64, "band_gap_eV": 0.0, "states_at_fermi_level_per_eV_per_atom": 0.35, "unenhanced_sommerfeld_coefficient_mJ_per_K2_per_mol_of_atoms": 0.83, "density_g_per_cm3": 16.17, "volume_Å3_per_atom": 10.16, "magnetic_order": "none", "formation_energy_with_spin_orbit_eV_per_atom": -0.235, "band_gap_with_spin_orbit_eV": 0.0, "states_at_fermi_level_with_spin_orbit_per_eV_per_atom": 0.4, "dimensions_of_bonding": 3, "is_polar": false, "nearest_neighbours_Å": {"W–N": 2.18}, "neighbours": {"W": "6 N (3 at 2.18, 2 at 2.20 and 1 at 2.21 Å) and 8 W at 2.66 to 3.09 Å [WN₆ octahedron, angles 81 to 105°]", "N": "6 W (3 at 2.18, 2 at 2.20 and 1 at 2.21 Å)"}, "lowest_mixture_of_other_formulas": [{"formula": "W2N3", "space_group": "Cm", "share_of_atoms": 0.833, "formation_energy_eV_per_atom": -0.562, "structure_is_from": "the Materials Project"}, {"formula": "W", "share_of_atoms": 0.167}], "energy_above_that_mixture_meV_per_atom": 201}, "measured": ["Measured on WN (hexagonal, P-6m2): density 15940 kg/m³.", "Measured on WN (phase not stated): density 15940 kg/m³.", "Measured on WN (δ, WC-type, P-6m2): formation enthalpy -24.5 kJ/mol (298 K).", "Measured on WN (phase not stated): formation enthalpy -24 kJ/mol.", "Measured on WN (P-6m2): volume 10.23 Å³/atom (diffraction)."], "notes_on_the_results": {"notes": ["Through its 6 N, W shares faces with 2 W, edges with 6 W, and corners with 12 W (W–N–W 132 to 138°).", "The crystal lies 215 meV per atom above another structure of this formula, one from OQMD in space group Pm-3m. That structure has a formation energy of −0.481 eV per atom and 11.5 Å³ per atom, and is listed with 6 atoms in its primitive cell. On its own mesh of k-points, that structure's gap is zero in r²SCAN.", "No lower state came from starting with parallel spins."]}, "run_times": {"relaxation_and_ground_state": ["The learned potential PET-MAD, first guess at the structure, which DFT may not use (8 atoms): 14 s on 4 vCPUs (AMD EPYC).", "Our DFT code, r²SCAN single point, 5 runs (8 atoms): from 7 s (360 k-points, light settings) to 13 s (360 k-points, spin-polarised, light settings) on 4 vCPUs (Intel Xeon), summing to 52 s.", "Our DFT code, r²SCAN relaxation, 2 runs (8 atoms): 8 s (480 k-points, 9 steps) and 10 s (1,008 k-points, 5 steps) on 16 vCPUs (AMD EPYC).", "Our DFT code, r²SCAN single point with band energies (8 atoms, 540 k-points, bands at 405 k-points): 5 s on 16 vCPUs (AMD EPYC).", "Our DFT code, r²SCAN single point with density of states (8 atoms, 250 k-points, 2,000-point k-mesh for the density of states): 14 s on 4 vCPUs (Intel Xeon).", "Our DFT code, r²SCAN+SOC single point with density of states (8 atoms, 250 k-points, 2,000-point k-mesh for the density of states): 13 s on 16 vCPUs (AMD EPYC).", "Together these used 15 vCPU-minutes."]}}